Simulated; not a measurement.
{"formula": "Sr3Hg2Sb4", "space_group": "C2/m", "property": "electric field gradients and quadrupole couplings", "method": {"name": "r²SCAN+rVV10", "program": "dft", "known_error": "These runs use's own PAW data, which differ from the ground state's."}, "notes": ["The gradients are for atoms at rest. Vzz is the tensor's principal value of largest size. A coupling is the size of eQVzz/h, for the isotope's tabulated quadrupole moment Q (Stone, IAEA, INDC(NDS)-0833, 2021). A site's number counts its element's sites in the structure's order.", "Spin–orbit coupling is left out, which can move the gradients at and beside Hg and Sb. In our tests it moved some heavy elements' by next to nothing, and Bi's in Bi₂Se₃ by over half.", "We haven't compared a gradient at Hg with measurement, so the known error doesn't cover it."], "caution": "Some of these results are doubtful; see the notes after them.", "values": {"sites": {"Sr1": {"Vzz_1e21_V_per_m2": -2.84, "asymmetry": 0.74, "isotope": "87Sr", "quadrupole_coupling_size_MHz": 21.0, "highest_NQR_line_MHz": 3.34}, "Sr2": {"Vzz_1e21_V_per_m2": 1.47, "asymmetry": 0.03, "isotope": "87Sr", "quadrupole_coupling_size_MHz": 10.8, "highest_NQR_line_MHz": 1.81}, "Hg": {"Vzz_1e21_V_per_m2": 19.8, "asymmetry": 0.3, "Vzz_axis": "towards a neighbouring Sb", "isotope": "201Hg", "quadrupole_coupling_size_MHz": 185, "highest_NQR_line_MHz": 93.9}, "Sb1": {"Vzz_1e21_V_per_m2": -17.1, "asymmetry": 0.65, "isotope": "121Sb", "quadrupole_coupling_size_MHz": 224, "highest_NQR_line_MHz": 62.9}, "Sb2": {"Vzz_1e21_V_per_m2": -34.8, "asymmetry": 0.89, "isotope": "121Sb", "quadrupole_coupling_size_MHz": 457, "highest_NQR_line_MHz": 123}}}, "structure": {"cell": {"a": 17.213, "b": 4.791, "c": 7.3, "beta": 112.52}, "sites": [["Sr", "2a", 0, 0, 0], ["Sr", "4i", 0.1404, 0, 0.6144], ["Hg", "4i", 0.3395, 0, 0.0154], ["Sb", "4i", 0.2098, 0, 0.2219], ["Sb", "4i", 0.4898, 0, 0.6823]], "relaxed_in": "r²SCAN+rVV10", "starting_structure": "a calculated one from the Open Quantum Materials Database"}, "ground_state": {"method": "r²SCAN+rVV10", "program": "dft", "energy_above_hull_meV_per_atom": 0, "magnetic_order": "none"}, "notes_on_the_results": {"notes": ["At Sr1, Sr2, Sb1 and Sb2, a coarser mesh of k-points may change the gradient by up to a quarter, or by 0.04 × 10²¹ V/m² where it is small.", "Where the asymmetry is near 1, Vzz's sign and axis say little."]}, "run_times": {"this_property": ["r²SCAN+rVV10 single point with electric field gradients (9 atoms, 1,536 k-points): 48 s on 16 vCPUs (Intel Xeon).", "r²SCAN+rVV10 single point with electric field gradients on a coarser k-mesh as a check (9 atoms, 800 k-points): 3.9 min on 4 vCPUs (Intel Xeon).", "Together these used 28 vCPU-minutes."]}}